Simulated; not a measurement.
{"formula": "Ba2Ca2SbAsO", "space_group": "I4mm", "property": "large polarons", "method": {"name": "r²SCAN+rVV10, by Fröhlich's model and Feynman's solution of it, from the band masses, the Born charges and the vibrations at Γ, with the response to a field in r²SCAN", "program": "dft", "known_error": "In our tests on six simple semiconductors and halides, the electrons' coupling lay within 20% of the value that follows from measurements in five (listed by Devreese, arXiv:cond-mat/0004497) and was half of it in CuCl (whose measured phonon we took from memory), and holes, edges of d or f bands and compounds of Pb, Bi or Po weren't tested."}, "notes": ["Spin–orbit coupling is left out. Where an edge is made of the levels of Sb or As, other than s levels, it can change that carrier's mass severalfold, and the other values change with the mass.", "Masses are in electron masses, at the polar phonons' energy from each band edge, and α is the Fröhlich coupling. The model leaves out short-range forces, which can trap a carrier whatever its α.", "Here k is in the reciprocal vectors of the cell that is given.", "The remaining notes are on the crystal's structure and ground state.", "Without spin–orbit coupling, a narrow gap in r²SCAN+rVV10 of a compound of Sb, Te, Hg or Tl can be too wide as well as too narrow.", "With spin–orbit coupling a gap in r²SCAN+rVV10 is usually too narrow, so it needn't be nearer the real one than the gap without."], "caution": "Some of these results are doubtful; see the notes after them.", "structure": {"cell": {"a": 4.783, "c": 17.33}, "sites": [["Ba", "2a", 0, 0, 0], ["Ba", "2a", 0, 0, 0.3365], ["Ca", "4b", 0, 0.5, 0.1602], ["Sb", "2a", 0, 0, 0.7908], ["As", "2a", 0, 0, 0.5398], ["O", "2a", 0, 0, 0.1581]], "relaxed_in": "r²SCAN+rVV10", "starting_structure": "a calculated one from the Open Quantum Materials Database"}, "values": {"electron_frohlich_coupling": 0.936, "electron_polaron_binding_meV": 24, "electron_polaron_mass_m_e": 0.25, "hole_frohlich_coupling": 1.15, "hole_polaron_binding_meV": 30, "hole_polaron_mass_m_e": 0.4, "mean_longitudinal_polar_phonon_meV": 26}, "ground_state": {"method": "r²SCAN+rVV10", "program": "dft", "energy_above_hull_meV_per_atom": 8, "magnetic_order": "none"}, "notes_on_the_results": {"notes": ["ε∞ is 7.78 and ε₀ is 19.9, and 1/ε∞ − 1/ε₀, as a mean over directions, is 0.0789. The longitudinal polar modes that screen most lie between 14 and 42 meV. One mean stands for them only roughly.", "Electrons, at the zone-boundary point k = (0, 0, 1): the conductivity mass is 0.20, and α uses ⟨√m⟩² = 0.24. Summed over the polar modes, α is 0.94, and with a mean phonon of 26 meV the length √(ħ/2mω) is 25.0 Å. The polaron is bound by 24.2 meV, and its mass is 0.25. With the band's anisotropy, the coupling is taken to add to the polaron's mass as α = 1.09 would in a round band. By direction and band, the masses run from about 0.14 to 1.0 or more, so one mass stands for them only roughly.", "Holes, at the zone-boundary point k = (0, 0, 1): the conductivity mass is 0.31, and α uses ⟨√m⟩² = 0.36, over 2 bands. Summed over the polar modes, α is 1.15, and with a mean phonon of 26 meV the length √(ħ/2mω) is 20.3 Å. The polaron is bound by 29.9 meV, and its mass is 0.40. With the band's anisotropy, the coupling is taken to add to the polaron's mass as α = 1.43 would in a round band. By direction and band, the masses run from about 0.11 to 2.3 or more, so one mass stands for them only roughly.", "With so narrow a calculated gap, ε∞ and a light band's mass can be far off, and the polarons' values with them."]}, "run_times": {"this_property": ["r²SCAN+rVV10 finite-difference Γ-point phonons with their ground state (7 atoms, 243 k-points): 62 s on 16 vCPUs (AMD EPYC).", "r²SCAN DFPT permittivity and Born charges with their ground state (7 atoms, 243 k-points, further k-points of its own for the field's response): 41 s on 16 vCPUs (AMD EPYC).", "r²SCAN+rVV10 single point with band energies (7 atoms, 147 k-points, bands at 49 k-points): 22 s on 4 vCPUs (Intel Xeon).", "Together these used 29 vCPU-minutes."]}}